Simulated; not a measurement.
{"formula": "VNi14As", "space_group": "P4/mmm", "property": "magnetic ground state among collinear orders", "method": {"name": "r²SCAN", "program": "dft", "known_error": "On metals of V to Ni other than oxides and halides in our tests, it told rightly whether a magnet has a net moment or is an antiferromagnet in 82 of 96, made strong magnets' net moments 14% too large on average, and gave moments to 13 of 22 that have no magnetic order. Its competing phases and elements may have used any of our builds. Put on one zero, their energies agreed within 0.13 meV per atom in nine of ten, but about one magnetic run in fifty ended in another state."}, "notes": ["The moments are spins alone, and a site's is that within a sphere whose radius is about 0.4 of its atom's shortest bond.", "A label such as Ni1 counts that element's sites, in the structure's order.", "Moments that are too large can reverse the polarisation's sign, as they do in iron.", "In our tests r²SCAN made most magnetic metals' net moments too large, a few by over half. A weak moment can be several times too large, and even a large one may not be real."], "caution": "Some of these results are doubtful; see the notes after them.", "values": {"magnetic_order": "ferrimagnetic", "kind_of_order_is_decided_in_this_method": true, "net_moment_μB_per_formula_unit": 5.97, "magnetisation_T": 0.4, "site_moments_μB": {"V": -0.8, "Ni1": 0.86, "Ni2": 0.75, "Ni3": 0.76, "Ni4": 0.2, "Ni5": 0.5}, "list_of_orders": [{"order": "the ground state's order (spins opposed in none of the Ni1–Ni5 pairs at 2.46 Å, none of the Ni3–Ni5 pairs at 2.47 Å and all of the Ni5–V pairs at 2.48 Å)", "energy_meV_per_magnetic_atom": -3.2}, {"order": "spins opposed in half of the Ni1–Ni5 pairs at 2.46 Å, half of the Ni3–Ni5 pairs at 2.47 Å and half of the Ni5–V pairs at 2.48 Å (0.2 μB on V and 0.2 to 0.8 μB on Ni)", "energy_meV_per_magnetic_atom": 30}, {"order": "spins opposed in half of the Ni1–Ni5 pairs at 2.46 Å and half of the Ni5–V pairs at 2.48 Å (0.3 μB on V and 0.2 to 0.7 μB on only 3/4 of the Ni)", "energy_meV_per_magnetic_atom": 31}]}, "structure": {"cell": {"a": 4.979, "c": 6.963}, "sites": [["V", "1a", 0, 0, 0], ["Ni", "1b", 0, 0, 0.5], ["Ni", "1d", 0.5, 0.5, 0.5], ["Ni", "2e", 0, 0.5, 0.5], ["Ni", "2f", 0, 0.5, 0], ["Ni", "8r", 0.2488, 0.2488, 0.2521], ["As", "1c", 0.5, 0.5, 0]], "relaxed_in": "r²SCAN", "starting_structure": "a calculated one from the Alexandria database"}, "ground_state": {"method": "r²SCAN", "program": "dft", "energy_above_hull_meV_per_atom": 53}, "notes_on_the_results": {"notes": ["By their coarse meshes of k-points, the list's energies can be several meV off.", "The polarisation is averaged over about 0.1 eV, and is negative since it favours the minority spin.", "Spins are parallel out to 2.46 Å, and opposed in all of the Ni5–V pairs at 2.48 Å and in none of the Ni1–Ni3 pairs at 2.49 Å. That leaves out the Ni atoms with smaller moments.", "This is the lowest state found from 75 collinear starts. The list's distances and energies, per magnetic atom, are from rougher runs with fewer k-points, on the structure relaxed from parallel spins. With the two compared states relaxed and with the full k-points, the lowest of them no longer lies lower. Some spins of a parallel start turned over by themselves, so there is no relaxed parallel state to compare with. One of the rougher runs did end with its spins parallel (0.2 μB on V and 0.7 μB on only 1/12 of the Ni), at +33 on the list's scale. The list leaves out further states, from +33 up. The atoms that count as magnetic here are all of the V and 6/7 of the Ni."]}}